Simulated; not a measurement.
{"formula": "C8H8N2O3", "space_group": "P-1", "property": "band gap under pressure", "method": {"name": "r²SCAN+rVV10, from cells of slightly less and more volume with the shape and atoms relaxed, at 0 K", "program": "dft", "known_error": "In our tests of r²SCAN on nine mostly stiff crystals without moments, the gap's dE/d ln V was on average 1.0 eV from the measured one and its dE/dP 7 meV per GPa, though a soft crystal's error per GPa can be many times that."}, "notes": ["Its molecules, chains or layers are only weakly bound to one another, so the modulus, and any slope per GPa, is rough.", "The remaining notes are on the crystal's structure and ground state.", "In a crystal of molecules, the gap in r²SCAN+rVV10 was typically 35 to 45% narrower than by G₀W₀ in our tests."], "values": {"gap_slope_with_pressure_meV_per_GPa": -151, "gap_slope_with_log_volume_eV": 2.02, "least_direct_gap_slope_with_log_volume_eV": 1.55, "hydrostatic_bulk_modulus_GPa": 13.4}, "structure": {"cell": {"a": 4.417, "b": 8.608, "c": 10.603, "alpha": 70.96, "beta": 87.37, "gamma": 89.64}, "sites": [["C", "2i", 0.0113, 0.2345, 0.1542], ["C", "2i", 0.0857, 0.2171, 0.2854], ["C", "2i", 0.135, 0.1331, 0.0867], ["C", "2i", 0.25, 0.5864, 0.7774], ["C", "2i", 0.2899, 0.0996, 0.354], ["C", "2i", 0.3342, 0.0144, 0.1563], ["C", "2i", 0.413, -0.0011, 0.287], ["C", "2i", 0.4766, 0.4578, 0.7729], ["H", "2i", 0.0696, 0.6564, 0.5804], ["H", "2i", 0.0742, 0.1466, -0.0142], ["H", "2i", 0.1723, 0.3672, 0.5921], ["H", "2i", 0.1779, 0.658, 0.3826], ["H", "2i", 0.3023, 0.6032, 0.971], ["H", "2i", 0.3427, 0.0889, 0.4551], ["H", "2i", 0.43, 0.9284, 0.1105], ["H", "2i", 0.4267, 0.0955, 0.6651], ["O", "2i", 0.0006, 0.6893, 0.4282], ["O", "2i", 0.3682, 0.5994, 0.1272], ["O", "2i", 0.4921, 0.4244, 0.6661], ["N", "2i", 0.0807, 0.669, 0.6765], ["N", "2i", 0.1982, 0.6416, 0.8804]], "relaxed_in": "r²SCAN+rVV10", "starting_structure": "a measured one from the Crystallography Open Database"}, "ground_state": {"method": "r²SCAN+rVV10", "program": "dft", "energy_above_hull_meV_per_atom": 156, "band_gap_eV": 3.2, "magnetic_order": "none"}, "notes_on_the_results": {"notes": ["With 2% less and more volume (steps of 0.02 in ln V), and the shape and atoms relaxed, the pressure changes by +0.29 and −0.25 GPa, which is a bulk modulus of 13.4 GPa. Each 1% of volume changes a by 0.18%, b by 0.33% and c by 0.24%, and the angles too.", "The r²SCAN+rVV10 gap changes by −41 meV when squeezed and by +40 meV when stretched, so dE/d ln V is 2.02 eV and dE/dP is −150.9 meV per GPa.", "The least direct gap changes by −32 meV when squeezed and by +31 meV when stretched, so its dE/d ln V is 1.55 eV and its dE/dP is −115.9 meV per GPa."]}, "run_times": {"this_property": ["r²SCAN+rVV10 relaxation in a fixed cell, 9 runs (42 atoms, 112 k-points): from 24 s (1 step) to 86 s (8 steps) on 16 vCPUs (Intel Xeon), summing to 8.4 min.", "r²SCAN+rVV10 single point with band energies, 3 runs (42 atoms, 30 k-points): from 11 s (bands at 62 k-points) to 18 s (bands at 74 k-points) on 16 vCPUs (Intel Xeon), summing to 42 s.", "Together these used 2.4 vCPU-hours."]}}